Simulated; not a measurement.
{"formula": "Li7NbO6", "space_group": "R3", "property": "point defect", "of": {"defect": "Li vacancy", "site": ["Li", "9b", 0.0151, 0.7278, 0.5645]}, "method": {"name": "r²SCAN supercell at one k-point, searched from several starting structures in PBEsol, corrected for its size, and set against HSE06's band edges", "program": "VASP 6.6.1, with our DFT code for the band edges and the permittivity, and pydefect 0.10.1 for the correction", "known_error": "This sort of defect wasn't checked systematically, but donors' levels deeper than 0.1 eV were 0.4 eV from measured ones on average, and anion vacancies' 0.6 eV, and localised holes were up to 0.8 eV too deep; formation energies were 0.5 eV off for Schottky and Frenkel pairs, nearly all in halides, and a like calculation of neutral oxygen vacancies was 0.8 eV off."}, "notes": ["Only the nearest neighbours are listed, so longer bonds may be left out. In such a compound of Nb, HSE06's gap may be too wide as well as too narrow, and the levels' depths err with it. The edges' error also passes into the formation energies of charged states, and of those with a shallow or localised carrier.", "The remaining notes are on the crystal's structure and ground state.", "In a wide-gap oxide of Ti, V, Nb, Ta, Mo or W, the gap in r²SCAN is typically 0 to 15% below the measured edge of absorption, by our tests."], "caution": "Some of these results are doubtful; see the notes after them.", "structure": {"cell": {"a": 5.516, "c": 14.576}, "sites": [["Li", "3a", 0, 0, 0], ["Li", "9b", 0.0065, 0.3886, 0.4619], ["Li", "9b", 0.0151, 0.7278, 0.5645], ["Nb", "3a", 0, 0, 0.3477], ["O", "9b", 0.0486, 0.6771, 0.095], ["O", "9b", 0.0549, 0.3531, 0.932]], "relaxed_in": "r²SCAN", "starting_structure": "a calculated one from the Materials Project"}, "values": {"host_band_gap_eV": 5.36, "stable_charges": [0, -1], "further_charges_may_be_stable": true, "transition_levels": [{"charges": "0/-1", "above_valence_band_eV": 1.39, "below_conduction_band_eV": 3.97, "kind": "hole localised at the defect"}], "formation_energy_with_fermi_level_at_valence_band_top_eV": {"0": 1.25, "-1": 2.64}, "formation_energy_with_fermi_level_in_mid_gap_eV": -0.04, "growth_for_these_energies": {"favours_the_defect": "most", "chemical_potentials_from_elements_at_0_K_eV": {"Li": -2.42}, "in_equilibrium_with": ["the phases into which the crystal would decompose, in its place", "O₂ gas at 1000 K and 1 bar", "solid Li₂O from the Materials Project"]}, "opposite_growth": {"chemical_potentials_from_elements_at_0_K_eV": {"Li": -0.59}, "in_equilibrium_with": ["the phases into which the crystal would decompose, in its place", "solid Li₂O from the Materials Project", "solid Li₈Nb₂O₉ from the Materials Project", "solid LiNbO₂ from the Materials Project"], "adds_to_formation_energy_eV": 1.84}, "unpaired_electrons": {"0": 1, "-1": 0}, "capture_of_a_carrier": {"charge_before": 0, "captures": "electron", "zero_phonon_line_eV": 3.97, "relaxation_energy_eV": 1.35, "mean_phonon_energy_meV": 65, "huang_rhys_factor": 20.9, "classical_barrier_to_nonradiative_capture_eV": 1.27, "emission_peak_if_radiative_eV": 2.62, "emission_width_at_300_K_eV": 0.76}}, "ground_state": {"method": "r²SCAN", "program": "our DFT code", "energy_above_hull_meV_per_atom": 39, "magnetic_order": "none"}, "notes_on_the_results": {"notes": ["The perfect crystal gains by a distortion that a defect or a carrier set off in another calculation, so it is probably unstable at 0 K, and these numbers are for the undistorted form.", "Charges from +1 to −1 were calculated, in a supercell of 84 atoms whose images lie 9.7 Å apart. There, at one mean-value k-point, away from Γ, VASP relaxed 13 defect structures with PBEsol, and then, with r²SCAN, the best at each charge that the defect held. A relaxation stops, often at its first step in the second functional, once it is predicted to gain under 4 meV more in the first or 8 meV in the second, and that gain is counted. One that runs out of steps may have up to 50 meV left. The size correction (after Kumagai and Oba) uses a static permittivity of 12.5 to 15.8 by axis. Of three sites it is on the one that is lowest at a charge of −1, by 0.17 and 0.18 eV in PBEsol. Its other charges were started only there, and on another site its levels may differ.", "Aligned by the mean electrostatic potential, HSE06's valence-band top lies 0.77 eV below r²SCAN's, and its conduction-band bottom 0.41 eV above r²SCAN's, whose gap is 4.19 eV with the supercell's settings. Unless it is said below, a deep level stays put while those edges move, so its depth changes by that edge's shift.", "At the level (0/−1) the hole is localised on a pair of O that were 2.76 Å apart. Its energy is taken from the orbital that it empties, in the distorted cell with that orbital filled, since r²SCAN would spread it out, and moves with the valence-band top from r²SCAN to HSE06. It isn't known whether the defect can turn positive, since no starting structure put a second hole into the first one's distortion.", "At a charge of −1, one Li atom nearby moves 1.8 Å, to lie between two empty sites, and then has 3 O at 1.89 to 2.01 Å. At a charge of 0 the defect has the localised hole. It is shared by two O, which close from 2.76 to 2.46 Å and hold 56% and 32% of its orbital.", "These energies put the crystal 39 meV per atom above its competing phases of other formulas, so it is taken as level with them, which narrows the chemical potentials' range or fixes them.", "At a charge of 0 the defect can capture an electron from the conduction-band bottom, which frees 3.97 eV. The atoms then move, by 2.3 amu^½ Å in mass-weighted distance, and give 1.35 eV to phonons, so the emission peaks at 2.62 eV. Of that relaxation, 0.43 eV is the correction for the cell's size, mostly for the ions' polarisation beyond it. The motion and its forces are only those within the cell. By the forces that set off that motion, the phonons' mean energy is 65 meV, and so the Huang–Rhys factor is 21. That makes the band 0.70 eV wide at half its height in the cold, and 0.76 eV at 300 K. The two states' parabolas cross 1.3 eV up, which is the classical barrier to capture without light. Any error in HSE06's gap passes into these energies. Stiff modes rule the phonons' mean energy, so the Huang–Rhys factor is a lower bound. The electron is taken from its band's edge, though by this method it first traps itself in this crystal, by 0.83 eV, which would lower the zero-phonon line by as much. In our tests in GaN, this method's emission peaks were 0.15 to 0.9 eV too low.", "By this method a hole also traps itself in the perfect crystal, by 0.87 eV, so no more than the rest of its depth binds it to the defect.", "O₂ is taken as no richer than at 1000 K and 1 bar, and all else is at 0 K. With the Fermi level less than 2.72 eV below the conduction-band bottom its energy is below zero, so it would form until it had pushed the Fermi level back."]}, "run_times": {"this_property": ["Our DFT code, r²SCAN single point (14 atoms, 4×4×4 k-mesh): 5 s on 4 vCPUs (Intel Xeon Platinum 8124M).", "Our DFT code, HSE06 single point with band energies (14 atoms, 50 k-points, bands at 4 k-points): 50 s on 16 vCPUs (Intel Xeon).", "Our DFT code, r²SCAN single point with band energies (14 atoms, 196 k-points, bands at 4 k-points): 6 s on 4 vCPUs (AMD EPYC 9R45).", "Our DFT code, r²SCAN DFPT Γ-point phonons, permittivity and Born charges with their ground state (14 atoms, 4×4×4 k-mesh, further k-points of its own for the field's response): 20 s on 16 vCPUs (AMD EPYC).", "pydefect, finite-size charge corrections, 21 runs: 2 to 4 s each on 4 vCPUs, summing to 53 s.", "Its runs, timed or not, include those on the perfect crystal, and any on an element, but not those behind its hull of competing phases."]}}